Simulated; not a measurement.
{"formula": "NaCr2MoF8", "space_group": "C2/m", "property": "magnetic ground state among collinear orders", "method": {"name": "r²SCAN+U (U = 1 eV on Cr and 2.7 eV on Mo)", "program": "dft", "known_error": "On oxides and halides with a U in our tests, it told rightly whether a magnet has a net moment or is an antiferromagnet in 158 of 184, missed measured ordered moments by 0.3 μB on average, and gave an order to 10 of 11 that really have none. Its competing phases and elements may have used any of our builds. Put on one zero, their energies agreed within 0.13 meV per atom in nine of ten, but about one magnetic run in fifty ended in another state."}, "notes": ["The moments are spins alone, and a site's is that within a sphere whose radius is about 0.4 of its atom's shortest bond. That holds only a third to three quarters of a 4d or 5d ion's spin.", "A label such as F1 counts that element's sites, in the structure's order.", "The gap in r²SCAN+U may be too narrow, but a U on Mo or W can also open a gap in a crystal that is really a metal."], "caution": "Some of these results are doubtful; see the notes after them.", "values": {"magnetic_order": "antiferromagnetic", "kind_of_order_is_decided_in_this_method": true, "net_moment_μB_per_formula_unit": 0.0, "site_moments_μB": {"Cr": [3.06, -3.06], "Mo": [1.77, -1.77], "F1": [0.04, -0.04], "F2": [0.04, -0.04]}, "list_of_orders": [{"order": "the ground state's order (spins opposed in none of the Cr–Cr pairs at 3.33 Å, none at 3.55 Å, none of the Cr–Mo pairs at 3.75 Å and all at 3.81 Å)", "energy_meV_per_magnetic_atom": -5.3}, {"order": "Cr opposed to Mo (spins opposed in none of the Cr–Cr pairs at 3.33 Å, none at 3.55 Å, all of the Cr–Mo pairs at 3.75 Å and all at 3.81 Å)", "energy_meV_per_magnetic_atom": -3.4}, {"order": "spins opposed in all of the Cr–Cr pairs at 3.33 Å, none at 3.55 Å, none of the Cr–Mo pairs at 3.75 Å and all at 3.81 Å", "energy_meV_per_magnetic_atom": -3.2}, {"order": "parallel spins", "energy_meV_per_magnetic_atom": 0}]}, "structure": {"cell": {"a": 7.04, "b": 6.728, "c": 6.878, "beta": 94.9}, "sites": [["Na", "2a", 0, 0, 0], ["Cr", "4i", 0.4914, 0, 0.757], ["Mo", "2c", 0, 0, 0.5], ["F", "4i", 0.2958, 0, 0.5259], ["F", "4i", 0.3148, 0, 0.0255], ["F", "8j", 0.0013, 0.2015, 0.7276]], "relaxed_in": "r²SCAN+U (U = 1 eV on Cr and 2.7 eV on Mo)", "starting_structure": "a calculated one from the Alexandria database"}, "ground_state": {"method": "r²SCAN+U", "program": "dft", "energy_above_hull_meV_per_atom": 87}, "notes_on_the_results": {"notes": ["By their coarse meshes of k-points, the list's energies can be several meV off.", "The lowest calculated mixture of competing phases rests on the fitted energy of Mo, with which that metal's compounds are usually off by 0.1 eV for each of its atoms, and seldom by over 0.3. Alloys and other metal-rich compounds of Mo are left out in r²SCAN+U, and one of them might lower the mixture.", "Spins are parallel out to 3.75 Å, and opposed in all of the Cr–Mo pairs at 3.80 Å and in none at 4.13 Å. The spins form alternating (010) layers, 3.4 Å apart.", "This is the lowest state found from 13 collinear starts. The list's distances and energies, per Cr or Mo atom, are from rougher runs with fewer k-points, on the structure relaxed from parallel spins. With the two compared states relaxed and with the full k-points, this state lies 5.6 meV per Cr or Mo atom below parallel spins. The list leaves out further states, from −1.4 up.", "The electrons with a U may settle in several states, and this is the lowest that a search found in this cell."]}}